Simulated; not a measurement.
{"formula": "ZrFe4Si2", "space_group": "Pnnm", "property": "electric field gradients and quadrupole couplings", "method": {"name": "r²SCAN", "program": "dft", "known_error": "In our tests on 74 crystals, none a known magnet or with a U, 83 quadrupole couplings lay typically 10% from the measured ones, but small ones can be far off, and in four salts with nearly degenerate d orbitals Fe's Mössbauer splittings were mostly 1.6 to 3 times too large."}, "notes": ["The gradients are for atoms at rest. Vzz is the tensor's principal value of largest size. A coupling is the size of eQVzz/h, for the isotope's tabulated quadrupole moment Q (Stone, IAEA, INDC(NDS)-0833, 2021). A site's number counts its element's sites in the structure's order.", "The gradients are those of the magnetic state, whose order, uneven filling of the orbitals or slight distortion can give a site a gradient or an asymmetry that the structure's symmetry forbids. Where it makes a site's atoms differ, the largest is given. An NQR line leaves out the hyperfine field of that order, which would split it.", "The remaining notes are on the crystal's structure and ground state.", "r²SCAN puts the magnetic metals Cr, Fe and Co too low in energy beside many of their compounds, so one that has been made can seem unstable, most of all where that element is among its competing phases.", "r²SCAN can give a metal moments that are too large, or that the real one lacks, and can choose the wrong order."], "caution": "Some of these results are doubtful; see the notes after them.", "values": {"sites": {"Zr": {"Vzz_1e21_V_per_m2": -5.15, "asymmetry": 0.77, "Vzz_axis": "at 66° to its shortest bond (to Si)", "isotope": "91Zr", "quadrupole_coupling_size_MHz": 21.9, "highest_NQR_line_MHz": 6.03}, "Fe1": {"Vzz_1e21_V_per_m2": 2.45, "asymmetry": 0.05}, "Fe2": {"Vzz_1e21_V_per_m2": 3.46, "asymmetry": 0.17}, "Si": {"Vzz_1e21_V_per_m2": 1.06, "asymmetry": 0.72}}}, "structure": {"cell": {"a": 6.434, "b": 7.383, "c": 3.958}, "sites": [["Zr", "2a", 0, 0, 0], ["Fe", "4g", 0.1445, 0.3772, 0], ["Fe", "4g", 0.4309, 0.1512, 0], ["Si", "4g", 0.2564, 0.6875, 0]], "relaxed_in": "r²SCAN", "starting_structure": "a calculated one from the Materials Project"}, "ground_state": {"method": "r²SCAN", "program": "dft", "energy_above_hull_meV_per_atom": 19, "magnetic_order": "ferromagnetic"}, "notes_on_the_results": {"notes": ["At Fe1, Fe2 and Si, a coarser mesh of k-points may change the gradient by up to a quarter, or by 0.04 × 10²¹ V/m² where it is small.", "The remaining notes are on the crystal's structure and ground state.", "The crystal's relaxation began in space group P4_2/mnm with 14 atoms in the primitive cell, and didn't keep that symmetry."]}, "run_times": {"this_property": ["r²SCAN single point with electric field gradients, 2 runs (14 atoms, spin-polarised): 50 s (480 k-points) and 77 s (924 k-points) on 16 vCPUs (AMD EPYC)."]}}